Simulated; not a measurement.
{"material": "amorphous B₆₀H₃₃C₇ at 1.481 g/cm³", "family": "covalent amorphous films", "design": {"base": "B", "second": "C", "second_percent": 7, "third": "H", "third_percent": 33, "fourth": null, "fourth_percent": 0, "packing": 71}, "method": "VASP, version 6.6.1. Learned potentials (NEP89, and with Si also a NEP fitted to PBEsol) cool six melts of 100 to 155 atoms at the design's density, with springs that keep H₂, N₂ and O₂ from forming, and with Si also keep O from bonding to C or H. Each melt is cooled at four rates, and PET-MAD anneals the lowest in energy of those with no crystallites or stacked layers, so a design can end amorphous only because it was cooled faster. r²SCAN+rVV10 (PAW, one k-point) relaxes each glass's atoms at 0 K, and gives its stresses under strains of 1.5%, in which the potential proposes how the ions follow. Directions in which it slides are pinned, which can raise a modulus and lower κ, and a cell over 1.6 times as stiff as the median is left out. On four cells, r²SCAN gives the spectrum of independent electrons, whose empty bands are raised by HSE06's shift, and a finite field gives ε∞ and the Born charges, for κ. Where those miss their sum rule by over 0.015 e an atom the field is run again, and one that stays over 0.1 is left out. The index is from that ε∞, with the spectrum's dispersion. A cell has no ε∞ where its r²SCAN gap at the field's one k-point is under 0.25 eV, or where ε∞ differs by over 1.4 times between axes, is over 20, or lies far above its own spectrum's sum. Each cell's numbers of atoms are rounded so that it has an even number of electrons. The random starts are fixed, so a design always gives the same cells, and designs a point or two apart often share some.", "check_against_measurements": {"summary": "Against measurements on deposited films, at their measured densities, this method's mean error, and its root-mean-square error in a change, were: Young's modulus 15% high and 31% (9 cases, and 4 with no value); index 31% high and 76% (10 cases, and 7 with no value); dielectric constant κ 4% low and 23% (13 cases, and 1 with no value). Over amorphous materials of all sorts, they were 1% high and 2% for 50 bond lengths, and 1% high and 13% for 53 coordination numbers. The index did no better than predicting no change. No formation energy or thermal conductivity was compared.", "properties": {"Young's modulus": {"bar": "missed, with an error in a change of 31%, against a bar of 22% and 143% for predicting no change", "least_change_taken_as_resolved": "37%"}, "dielectric constant κ": {"bar": "missed, with an error in a change of 23%, against a bar of 15% and 40% for predicting no change", "least_change_taken_as_resolved": "27%"}, "mean bond length": {"bar": "missed, with an error in a change of 2.7% among films, against a bar of 2% and 22% for predicting no change", "least_change_taken_as_resolved": "4%"}, "mean coordination number": {"bar": "missed, with an error in a change of 13% (15% among films), against a bar of 10% and 69% for predicting no change", "least_change_taken_as_resolved": "17%"}}, "failed": {"refractive index": "an error in a change of 76%, against a bar of 3.5% and 18% for predicting no change"}}, "no_result": "Too few cells gave a relaxed glass. At this density 4 of the 6 melts ended with a large hole, or with no network that runs through the cell in all three directions, and are left out. Cell 1 gave no response to a field. Its ε∞ was very uneven or far too large, as a level in the gap can make it, and is left out. Cell 2 gave no response to a field. Its ε∞ was very uneven or far too large, as a level in the gap can make it, and is left out.", "run_times": ["melt and quenches on learned NEPs in LAMMPS, and an anneal on PET-MAD-S 1.6, 6 runs (127 to 131 atoms): 3,509 to 5,888 s each on 4 vCPUs (AMD EPYC, Intel Xeon).", "r²SCAN+rVV10 relaxation in VASP, 2 runs (129 to 131 atoms): 1,646 to 1,753 s each on 16 vCPUs (AMD EPYC).", "r²SCAN response to a field in VASP, 2 runs (129 to 131 atoms): 923 to 1,630 s each on 16 vCPUs (AMD EPYC).", "r²SCAN+rVV10 force constants in VASP, with no result: 482 s on 16 vCPUs (AMD EPYC).", "r²SCAN+rVV10 elastic constants in VASP, 2 runs (129 to 131 atoms): 913 to 1,518 s each on 16 vCPUs (AMD EPYC, Intel Xeon).", "HSE06 levels in VASP, 2 runs (129 to 131 atoms): 77 to 81 s each on 16 vCPUs (AMD EPYC).", "r²SCAN optical spectrum in VASP, 2 runs (129 to 131 atoms): 272 to 419 s each on 16 vCPUs (AMD EPYC).", "r²SCAN+rVV10 force constants in VASP (129 atoms): 521 s on 16 vCPUs (Intel Xeon)."]}